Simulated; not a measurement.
{"formula": "ZrGeF6", "space_group": "P2/c", "property": "dielectric response", "method": {"name": "r²SCAN perturbation theory for the field, and r²SCAN+rVV10 finite displacements for the vibrations, at 0 K", "program": "dft", "known_error": "In our tests against measurements, in r²SCAN, electronic permittivities under 5, in transition metals' compounds, were typically 10% off (4 crystals), and static ones from 20 to 40 were 16% off (20, mostly measured at room temperature)."}, "notes": ["The indices and the reflectance, at normal incidence, hold well below the gap and above the vibrations, and the polarisability is by Clausius and Mossotti's relation. A single permittivity is a mean over directions, and the single index and the reflectance follow from the mean electronic permittivity. The principal indices are listed lowest first, and the birefringence is their spread.", "Tensors have x along a and y in the plane of a and b, and a Born tensor is that of the atom at its site's listed position, with a row for each direction of the field. An element's sites are numbered in the structure's order.", "The listed frequencies are harmonic, at Γ and transverse, with each degenerate set given once. Stability away from Γ wasn't calculated.", "The remaining notes are on the crystal's structure and ground state.", "The gap of a halide in r²SCAN+rVV10 is typically 25 to 35% too narrow, by our tests."], "values": {"static_permittivity": 37.7, "electronic_permittivity": 2.88, "ionic_permittivity": 34.9, "refractive_index": 1.7, "principal_refractive_indices": [1.643, 1.704, 1.742], "birefringence": 0.099, "reflectance_below_the_gap": 0.067, "electronic_polarisability_Å3_per_formula_unit": 9.57, "static_permittivity_tensor": [[19.2, 0, 25.7], [0, 6.26, 0], [25.7, 0, 87.7]], "electronic_permittivity_tensor": [[2.91, 0, 0.02], [0, 2.7, 0], [0.02, 0, 3.03]], "born_charges_e": [{"site": "Zr", "mean": 5.09, "tensor": [[5.26, 0, 0.07], [0, 4.48, 0], [-0.08, 0, 5.52]]}, {"site": "Ge", "mean": 3.05, "tensor": [[3.04, 0, 0.12], [0, 2.82, 0], [0.25, 0, 3.3]]}, {"site": "F1", "mean": -1.26, "tensor": [[-1.01, -0.09, 0.38], [-0.12, -1.0, -0.29], [0.46, -0.35, -1.76]]}, {"site": "F2", "mean": -1.48, "tensor": [[-1.13, -0.66, -0.52], [-0.61, -1.3, -0.6], [-0.56, -0.84, -2.02]]}, {"site": "F3", "mean": -1.33, "tensor": [[-2.0, -1.22, 0.05], [-1.02, -1.35, 0.03], [0.03, 0.08, -0.63]]}], "infrared_active_frequencies_cm-1": [52, 132, 141, 153, 191, 194, 198, 220, 237, 261, 266, 305, 305, 329, 350, 394, 405, 433, 434, 472, 568], "permittivity_that_each_adds": [28.9, 0.35, 0.18, 0.92, 0.05, 0.0, 0.14, 1.75, 0.02, 0.11, 0.11, 0.12, 0.09, 0.29, 0.0, 0.83, 0.07, 0.25, 0.3, 0.35, 0.01], "other_optical_frequencies_cm-1": [54, 89, 94, 118, 129, 163, 173, 183, 206, 229, 236, 259, 265, 295, 305, 322, 351, 355, 390, 411, 432, 466, 492, 571], "highest_polar_longitudinal_frequency_cm-1": 615}, "structure": {"cell": {"a": 6.422, "b": 5.195, "c": 7.114, "beta": 118.74}, "sites": [["Zr", "2e", 0, 0.0363, 0.25], ["Ge", "2f", 0.5, 0.5902, 0.25], ["F", "4g", 0.105, 0.1963, 0.0173], ["F", "4g", 0.2424, 0.3112, 0.4174], ["F", "4g", 0.3256, 0.15, 0.8053]], "relaxed_in": "r²SCAN+rVV10", "starting_structure": "a guess, made by putting other elements into another crystal's structure, and relaxing or resizing it with learned potentials"}, "ground_state": {"method": "r²SCAN+rVV10", "program": "dft", "energy_above_hull_meV_per_atom": 18, "magnetic_order": "none"}, "notes_on_the_results": {"notes": ["Light that passes straight through the layers has indices of 1.704 and 1.742, which differ by 0.039.", "For a field straight across the layers the static permittivity is 6.26. Of the 34.9 that the ions add to the mean permittivity, 28.9 comes from the vibration at 52 cm⁻¹ (kinetic energy 62% Ge and 35% F). The polar vibrations' mean frequency, weighted by what each adds and taken over inverse squares, is 57 cm⁻¹.", "The lowest optical vibration's kinetic energy is 62% Ge and 35% F, and the highest one's 94% F.", "The structure's symmetry forbids piezoelectricity.", "The remaining notes are on the crystal's structure and ground state.", "An estimate puts this formula's other structure higher. It rests on a stored DFT result in the DFT code's r²SCAN, shifted by a fit to the scale of the DFT code's r²SCAN+rVV10. Only the shift depends on a structure that a learned potential relaxed."]}, "run_times": {"this_property": ["r²SCAN+rVV10 finite-difference Γ-point phonons with their ground state (16 atoms, 48 k-points): 64 s on 16 vCPUs (AMD EPYC).", "r²SCAN DFPT permittivity and Born charges with their ground state (16 atoms, 48 k-points, further k-points of its own for the field's response): 12 s on 16 vCPUs (AMD EPYC).", "Together these used 20 vCPU-minutes."]}}